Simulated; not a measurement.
{"series": "CH3* → CH2* + H* on θ-CuAl₂(001)", "what_changes": "the layer that covers the face", "about": "These values are gathered from the members' own records, and the series may have further members that aren't given here. A pair of members is compared in the methods that have both. The methods disagree on it if two put it in opposite orders, each by more than any stated margin, and it's otherwise too close to tell if one is within that margin. Signs are counted likewise. A percentage is null where the mean size is within the margin. Agreement between methods doesn't show that they're right.", "quantities": [{"quantity": "the top above the reactants, in eV", "methods_and_checks": ["Plane-wave PAW DFT. rev-vdW-DF2 made the structures and vibrations, from starts that learned potentials proposed, and r²SCAN+rVV10, optB88-vdW and RPBE are single points on those structures. optB88-vdW is close kin to rev-vdW-DF2, so their agreement shows little. RPBE has no dispersion, so it binds large fragments too weakly, to the slab and to each other. A star marks what is adsorbed. Energies are electronic, with no zero-point energy unless they say so. PET-MAD ran with D3 dispersion. A covered cell keeps its whole layer, and no barrier to getting through that is counted. Against 15 barriers of small molecules on Ru, Rh, Ir and NiAl, derived from measurements (three are those of functionals that match molecular beams, one of them RPBE), the mean absolute error was 0.41 eV (46% of the mean size) in rev-vdW-DF2, 0.50 (55%) in r²SCAN+rVV10, 0.35 (39%) in optB88-vdW and 0.16 (18%) in RPBE. On average rev-vdW-DF2 put the 7 from the gas 0.56 eV (77%) too low, the 5 splittings on the surface 0.29 eV (31%) too low and the 3 recombinations 0.28 eV (22%) too high. In rev-vdW-DF2, 29 differences between them of over 0.2 eV (0.87 on average) were 58% off, and 86% had the right sign. So rev-vdW-DF2 missed our pass mark (0.2 eV and 25%, with differences under 50% off and 85% right in sign). RPBE met it. Trends between faces are barely tested. No measured case had a halogen, a precursor or a large ligand, or was on Mo or a silicide. That check is of clean faces. Among spectators only two values were checked, water's binding among O on Ru and CO's barrier to burning among O on Rh (with 0.44 of a layer, against the measured 0.5), and the mean absolute error was 0.18 eV (20% of the mean size) in rev-vdW-DF2, 0.33 (37%) in r²SCAN+rVV10, 0.18 (21%) in optB88-vdW and 0.27 (30%) in RPBE. These are too few for a pass."], "members": [{"member": "none", "rev-vdW-DF2": 1.47, "r²SCAN+rVV10": 1.42, "optB88-vdW": 1.52, "RPBE": 1.64}, {"member": "CH3*, 6 in the cell, or 4.1 a nm²", "note": "Its own record lists doubts.", "rev-vdW-DF2": 1.48, "r²SCAN+rVV10": 1.63, "optB88-vdW": 1.53, "RPBE": 1.58}, {"member": "CH3*, 12 in the cell, or 8.2 a nm²", "note": "Its own record lists doubts. ", "rev-vdW-DF2": 1.71, "r²SCAN+rVV10": 1.83, "optB88-vdW": 1.74, "RPBE": 1.76}], "agreement": {"margin": 0.05, "all methods but RPBE": {"on_each_member's_sign": {"agree": 3, "disagree": 0}, "on_each_pair's_order": {"agree": 2, "disagree": 0, "too_close_to_tell": 1}}, "all methods": {"on_each_member's_sign": {"agree": 3, "disagree": 0}, "on_each_pair's_order": {"agree": 2, "disagree": 1}}, "r²SCAN+rVV10 against rev-vdW-DF2": {"on_each_member's_sign": {"agree": 3, "disagree": 0}, "on_each_pair's_order": {"agree": 2, "disagree": 0, "too_close_to_tell": 1}, "mean_difference": 0.0733, "mean_absolute_difference_as_percent_of_the_mean_size": 6.9, "mean_absolute_difference_in_changes_between_members_as_percent_of_their_mean_size": 83.3}, "optB88-vdW against rev-vdW-DF2": {"on_each_member's_sign": {"agree": 3, "disagree": 0}, "on_each_pair's_order": {"agree": 2, "disagree": 0, "too_close_to_tell": 1}, "mean_difference": 0.0433, "mean_absolute_difference_as_percent_of_the_mean_size": 2.8, "mean_absolute_difference_in_changes_between_members_as_percent_of_their_mean_size": 8.3}, "RPBE against rev-vdW-DF2": {"on_each_member's_sign": {"agree": 3, "disagree": 0}, "on_each_pair's_order": {"agree": 2, "disagree": 0, "too_close_to_tell": 1}, "mean_difference": 0.107, "mean_absolute_difference_as_percent_of_the_mean_size": 6.9, "mean_absolute_difference_in_changes_between_members_as_percent_of_their_mean_size": 50.0}}}]}